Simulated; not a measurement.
{"formula": "Ti2AuAl2", "space_group": "P4/mbm", "property": "plasma frequency and Fermi velocity", "method": {"name": "r²SCAN", "program": "The DFT code and BoltzTraP2 26.3.1", "known_error": "In our tests on 28 metals, its plasma frequencies missed the measured ones by 13% in the median and were mostly too high, most of all in the magnets Fe and FeSn, at 1.7 and 2.6 times the measured."}, "notes": ["BoltzTraP2 interpolated the bands from 135 irreducible k-points. The sums over the Fermi surface are at 300 K, without spin–orbit coupling. The plasma frequency is Drude's, unscreened. All electrons are taken to have one mean free path λ, which isn't calculated. Correlations that make electrons heavier are left out."], "structure": {"cell": {"a": 6.422, "c": 4.026}, "sites": [["Ti", "4g", 0.1581, 0.6581, 0], ["Au", "2b", 0, 0, 0.5], ["Al", "4h", 0.361, 0.861, 0.5]], "relaxed_in": "r²SCAN", "starting_structure": "a calculated one from the Alexandria database"}, "values": {"plasma_frequency_eV": 2.37, "rms_fermi_velocity_1e5_m_per_s": 3.32, "resistivity_times_mean_free_path_1e-16_ohm_m2": 29.5, "lowest_plasma_frequency_eV": 1.81, "highest_plasma_frequency_eV": 3.2, "resistivity_times_mean_free_path_along_best_axis_1e-16_ohm_m2": 16.2, "resistivity_times_mean_free_path_along_worst_axis_1e-16_ohm_m2": 50.0}, "ground_state": {"method": "r²SCAN", "program": "dft", "energy_above_hull_meV_per_atom": 75, "magnetic_order": "none"}, "notes_on_the_results": {"notes": ["The plasma frequency is 1.81 eV in the ab plane and 3.20 along c, with a root mean square of 2.37. On their own k-mesh, these sums have 0.32 states per eV and atom at the Fermi level.", "The resistivity times λ is 50.0 × 10⁻¹⁶ Ω m² in the ab plane and 16.2 along c, with a harmonic mean of 29.5."]}, "run_times": {"this_property": ["r²SCAN single point with band energies (10 atoms, 252 k-points, bands at 54 k-points): 16 s on 4 vCPUs (AMD EPYC).", "r²SCAN single point with band energies, 2 runs (10 atoms, 252 k-points): 7 s (bands at 135 k-points) and 11 s (bands at 320 k-points) on 16 vCPUs (AMD EPYC).", "BoltzTraP2, band interpolation and Boltzmann transport, 2 runs (10 atoms, 8 bands): 3 s (54 irreducible k-points) and 3 s (135 irreducible k-points) on 4 vCPUs (AMD EPYC).", "Together these used 6.3 vCPU-minutes."]}}